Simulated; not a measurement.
{"formula": "Cs", "space_group": "Im-3m", "property": "relaxed structure and ground state", "method": {"name": "RPBE", "program": "dft", "in_general": "The crystal is relaxed with density functional theory in a plane-wave PAW code, using RPBE, a GGA functional, with spin. DFT starts from a learned potential's guess (PET-MAD or PET-OMat) where that lies near the starting structure, and from the starting structure too where the guess goes far. A few collinear magnetic orders are tried wherever a moment survives, and the relaxation keeps the starting symmetry unless such an order lowers it. All this is at 0 K, for perfectly ordered crystals, without zero-point energy, spin–orbit coupling, a Hubbard U or long-range dispersion forces."}, "structure": {"cell": {"a": 6.413}, "sites": [["Cs", "2a", 0, 0, 0]], "relaxed_in": "RPBE", "starting_structure": "a measured one from the Crystallography Open Database", "before_relaxation": {"space_group": "Im-3m", "cell": {"a": 6.067}, "sites": [["Cs", "2a", 0, 0, 0]]}}, "values": {"volume_Å3_per_atom": 131.85, "density_g_per_cm3": 1.67, "formation_energy_eV_per_atom": 0.0, "band_gap_eV": 0.0, "magnetic_order": "none"}, "measured": ["Measured at 78 K: a = 6.067 Å (Barrett, Acta Crystallographica, 1956; COD 9011011). The relaxed volume is 18.1% larger."], "notes_on_the_results": {"notes": ["Relaxed Cs: space group Im-3m, 1 atom in the primitive cell, 131.85 Å³ per atom, 1.67 g/cm³", "Neighbours: Cs has 8 Cs at 5.55 Å [cube].", "Formation energy: 0.000 eV per atom, from bcc Cs (space group Im-3m).", "Magnetism: no moments survive from a start with parallel spins. The first, coarse run had moments, which died in the relaxation.", "Band gap (RPBE): none, so it is a metal. The density of states at the Fermi level, averaged over about 0.1 eV, is 1.32 per eV per atom."]}, "run_times": {"this_calculation": ["RPBE single point (1 atom, 5×5×5 k-mesh, spin-polarised): 4 s on 4 vCPUs (AMD EPYC).", "RPBE relaxation, 2 runs (1 atom): 5 s (12×12×12 k-mesh, 2 steps) and 19 s (10×10×10 k-mesh, spin-polarised, 7 steps) on 4 vCPUs.", "RPBE single point with band energies (1 atom, 7×7×7 k-mesh, bands at 72 k-points): 4 s on 4 vCPUs (AMD EPYC).", "Together these used 2.1 vCPU-minutes."]}}